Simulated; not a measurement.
{"formula": "Mg2B2O5", "space_group": "P2_1/c", "property": "dielectric response", "method": {"name": "r²SCAN perturbation theory, at 0 K", "program": "dft", "known_error": "In our tests against measurements, in r²SCAN, electronic permittivities of main-group and closed-shell compounds were typically 4% too high (65 crystals), and static ones under 20 were 4% off (85, mostly measured at room temperature)."}, "notes": ["The indices and the reflectance, at normal incidence, hold well below the gap and above the vibrations, and the polarisability is by Clausius and Mossotti's relation. A single permittivity is a mean over directions, and the single index and the reflectance follow from the mean electronic permittivity. The principal indices are listed lowest first, and the birefringence is their spread.", "Tensors have x along a and y in the plane of a and b, and a Born tensor is that of the atom at its site's listed position, with a row for each direction of the field. An element's sites are numbered in the structure's order.", "The listed frequencies are harmonic, at Γ and transverse, with each degenerate set given once. Stability away from Γ wasn't calculated.", "The remaining notes are on the crystal's structure and ground state.", "The gap in r²SCAN is typically 20 to 30% too narrow, by our tests."], "structure": {"cell": {"a": 9.19, "b": 3.112, "c": 12.324, "beta": 104.39}, "sites": [["Mg", "4e", 0.1026, 0.2138, 0.1863], ["Mg", "4e", 0.3546, 0.707, 0.1049], ["B", "4e", 0.1693, 0.1531, 0.4396], ["B", "4e", 0.3569, 0.7254, 0.8407], ["O", "4e", 0.0538, 0.213, 0.3478], ["O", "4e", 0.1801, 0.2218, 0.0465], ["O", "4e", 0.2584, 0.7242, 0.2384], ["O", "4e", 0.3004, 0.5744, 0.9307], ["O", "4e", 0.4952, 0.198, 0.1374]], "relaxed_in": "r²SCAN", "starting_structure": "a measured one from the Crystallography Open Database"}, "values": {"static_permittivity": 6.69, "electronic_permittivity": 2.69, "ionic_permittivity": 4.01, "refractive_index": 1.64, "principal_refractive_indices": [1.604, 1.647, 1.666], "birefringence": 0.062, "reflectance_below_the_gap": 0.059, "electronic_polarisability_Å3_per_formula_unit": 7.33, "static_permittivity_tensor": [[6.41, 0, 0.17], [0, 6.69, 0], [0.17, 0, 6.98]], "electronic_permittivity_tensor": [[2.72, 0, 0.02], [0, 2.57, 0], [0.02, 0, 2.76]], "born_charges_e": [{"site": "Mg1", "mean": 2.16, "tensor": [[2.21, 0.01, 0.03], [0.08, 2.07, -0.04], [0.04, -0.01, 2.21]]}, {"site": "Mg2", "mean": 2.1, "tensor": [[2.03, -0.01, 0.1], [-0.02, 2.08, 0.07], [0.16, 0.04, 2.2]]}, {"site": "B1", "mean": 2.14, "tensor": [[2.21, -0.62, 0.3], [-0.65, 1.52, 0.21], [0.02, 0.33, 2.68]]}, {"site": "B2", "mean": 2.1, "tensor": [[2.68, 0.42, -0.08], [0.37, 1.18, -0.4], [0.18, -0.35, 2.45]]}, {"site": "O1", "mean": -1.71, "tensor": [[-1.8, 0.12, -0.55], [0.14, -1.35, 0.1], [-0.45, 0.05, -1.97]]}, {"site": "O2", "mean": -1.73, "tensor": [[-1.41, -0.09, 0.19], [-0.08, -1.43, 0.23], [0.17, 0.3, -2.36]]}, {"site": "O3", "mean": -1.7, "tensor": [[-1.59, -0.01, -0.24], [-0.04, -1.33, -0.14], [-0.37, -0.15, -2.2]]}, {"site": "O4", "mean": -1.69, "tensor": [[-2.01, -0.63, 0.51], [-0.62, -1.34, 0.28], [0.55, 0.31, -1.73]]}, {"site": "O5", "mean": -1.67, "tensor": [[-2.33, -0.19, -0.26], [-0.2, -1.39, -0.01], [-0.3, 0.01, -1.28]]}], "infrared_active_frequencies_cm-1": [105, 143, 166, 171, 194, 204, 218, 233, 257, 270, 272, 281, 283, 287, 293, 325, 341, 348, 353, 364, 369, 384, 384, 406, 421, 428, 437, 490, 501, 541, 550, 607, 629, 672, 678, 704, 705, 712, 714, 834, 839, 1026, 1037, 1143, 1199, 1276, 1278, 1419, 1437, 1496, 1558], "permittivity_that_each_adds": [0.01, 0.06, 0.18, 0.08, 0.19, 0.01, 0.06, 0.15, 0.11, 0.0, 0.04, 0.01, 0.04, 0.07, 0.05, 0.01, 0.07, 0.03, 0.15, 0.18, 0.8, 0.12, 0.34, 0.07, 0.09, 0.0, 0.17, 0.06, 0.0, 0.01, 0.01, 0.05, 0.07, 0.06, 0.12, 0.05, 0.0, 0.01, 0.0, 0.0, 0.01, 0.03, 0.0, 0.19, 0.04, 0.0, 0.05, 0.16, 0.0, 0.03, 0.0], "other_optical_frequencies_cm-1": [103, 122, 142, 151, 156, 158, 167, 182, 191, 204, 235, 236, 262, 278, 282, 285, 307, 310, 323, 335, 336, 347, 351, 353, 370, 374, 411, 416, 427, 445, 481, 501, 547, 552, 632, 635, 685, 695, 702, 704, 713, 714, 839, 845, 1027, 1041, 1180, 1199, 1288, 1289, 1384, 1417, 1477, 1508], "highest_polar_longitudinal_frequency_cm-1": 1571}, "measured": ["Measured: refractive index 1.639 (suanite, at 589 nm, biaxial crystal).", "Measured on Mg2B2O5 (P-1): static permittivity 6.6 (polycrystal, 97% dense, dielectric resonator)."], "ground_state": {"method": "r²SCAN", "program": "dft", "energy_above_hull_meV_per_atom": 0, "magnetic_order": "none"}, "notes_on_the_results": {"notes": ["Of the 4.01 that the ions add to the mean permittivity, 0.80 comes from the vibration at 369 cm⁻¹ (kinetic energy 52% Mg and 43% O) and 0.34 from that at 384 cm⁻¹ (56% Mg and 38% O). The lowest vibration that adds 0.1 or more is at 166 cm⁻¹ (68% O, 18% Mg and 14% B), and adds 0.18. The polar vibrations' mean frequency, weighted by what each adds and taken over inverse squares, is 319 cm⁻¹. That leaves out those under 166 cm⁻¹, which together add only 0.07.", "The lowest optical vibration's kinetic energy is 49% Mg and 46% O, and the highest one's 72% B and 28% O.", "The structure's symmetry forbids piezoelectricity."]}, "run_times": {"this_property": ["r²SCAN DFPT Γ-point phonons, permittivity and Born charges with their ground state (36 atoms, 30 k-points, further k-points of its own for the field's response): 72 s on 16 vCPUs (AMD EPYC)."]}}